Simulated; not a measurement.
{"formula": "Ba2Ag", "space_group": "Pnma", "property": "electric field gradients and quadrupole couplings", "method": {"name": "r²SCAN+rVV10", "program": "dft", "known_error": "In our tests on 74 crystals, none a known magnet or with a U, 83 quadrupole couplings lay typically 10% from the measured ones, but small ones can be far off, and in four salts with nearly degenerate d orbitals Fe's Mössbauer splittings were mostly 1.6 to 3 times too large."}, "notes": ["The gradients are for atoms at rest. Vzz is the tensor's principal value of largest size. A coupling is the size of eQVzz/h, for the isotope's tabulated quadrupole moment Q (Stone, IAEA, INDC(NDS)-0833, 2021). A site's number counts its element's sites in the structure's order.", "The remaining notes are on the crystal's structure and ground state.", "r²SCAN+rVV10 can give a metal moments that are too large, or that the real one lacks, and can choose the wrong order."], "caution": "Some of these results are doubtful; see the notes after them.", "structure": {"cell": {"a": 6.954, "b": 4.801, "c": 16.255}, "sites": [["Ba", "4c", 0.1356, 0.25, 0.1665], ["Ba", "4c", 0.3606, 0.25, 0.9069], ["Ag", "4c", 0.386, 0.25, 0.5162]], "relaxed_in": "r²SCAN+rVV10", "starting_structure": "a calculated one from the Alexandria database"}, "values": {"sites": {"Ba1": {"Vzz_1e21_V_per_m2": 6.92, "asymmetry": 0.18, "isotope": "137Ba", "quadrupole_coupling_size_MHz": 39.5, "highest_NQR_line_MHz": 19.8}, "Ba2": {"Vzz_1e21_V_per_m2": 4.94, "asymmetry": 0.43, "Vzz_axis": "at 80° to its shortest bond (to Ag)", "isotope": "137Ba", "quadrupole_coupling_size_MHz": 28.2, "highest_NQR_line_MHz": 14.5}, "Ag": {"Vzz_1e21_V_per_m2": 6.44, "asymmetry": 0.2}}}, "ground_state": {"method": "r²SCAN+rVV10", "program": "dft", "energy_above_hull_meV_per_atom": 7, "magnetic_order": "ferromagnetic"}, "notes_on_the_results": {"notes": ["At Ag, a coarser mesh of k-points may change the gradient by up to a quarter, or by 0.04 × 10²¹ V/m² where it is small.", "The gradients are those of the magnetic state, whose order, uneven filling of the orbitals or slight distortion can give a site a gradient or an asymmetry that the structure's symmetry forbids. Where it makes a site's atoms differ, the largest is given. Vzz runs from +5.32 to +6.92 at Ba1 and from +6.14 to +6.44 at Ag. An NQR line leaves out the hyperfine field of that order, which would split it.", "The remaining notes are on the crystal's structure and ground state.", "Another structure of this formula, one built by analogy with a form of Mg₂Ag, in space group I4/mmm, lies 6 meV per atom below the crystal.", "In its magnetic order, a distortion shifts atoms by up to 0.02 Å, which is averaged out in the structure that is given."]}, "run_times": {"this_property": ["r²SCAN+rVV10 single point with electric field gradients, with its SCF unconverged (24 atoms, 180 k-points, spin-polarised): 26 min on 16 vCPUs (AMD EPYC).", "r²SCAN+rVV10 single point with electric field gradients, 2 runs (24 atoms, spin-polarised): 39 min (84 k-points) and 70 min (180 k-points) on 32 vCPUs (Intel Xeon).", "Together these used 65 vCPU-hours."]}}